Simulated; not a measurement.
{"formula": "YbMnF5", "space_group": "C2/c", "property": "refractive index and optical absorption", "method": {"name": "r²SCAN+U by independent particles, moved to HSE06's gap, without excitons, local fields, phonons or spin–orbit coupling", "program": "dft", "known_error": "We have no test on compounds of ytterbium, and in our tests on 54 other crystals with direct gaps over 1.2 eV, it missed the refractive index measured below the gap by 3% on average."}, "notes": ["Spin–orbit coupling, which is left out, splits a partly filled f shell, and may change the gap and this spectrum markedly.", "HSE06 can hold up moments and open a false gap in a compound that is really a metal, as many with one d electron or a mixed valence are.", "The onsets share the error of HSE06's gap. In our tests on 44 magnetic insulators of 3d metals, HSE06 missed the measured gap, mostly an edge of absorption, by 0.7 eV on average, and was usually too wide.", "Coordinates of k are in the reciprocal axes of the conventional cell.", "The remaining notes are on the crystal's structure and ground state.", "r²SCAN binds trivalent Yb too weakly, by about 0.6 eV for each Yb atom beyond its usual error, and divalent YbCl₂ by 0.4, in our tests against measurement. It also puts Yb's filled 4f levels too high, which narrows the gap of a compound of divalent Yb or closes it.", "Beside the open 4f shell of trivalent Ce, Eu or Yb, the gap in r²SCAN+U usually opens at the 4f levels, and was 4 to 8 times too narrow in our tests on five oxides.", "r²SCAN+U can choose the wrong magnetic order, or give one to a crystal that really has none."], "caution": "Some of these results are doubtful; see the notes after them.", "values": {"refractive_index_at_long_wavelengths": 1.88, "electronic_permittivity": 3.52, "refractive_index_at_589_nm": 2.64, "refractive_index_at_589_nm_by_polarisation": {"along b": 1.58, "along c": 1.83, "perpendicular to the bc plane": 3.88}, "birefringence_at_long_wavelengths": 0.921, "birefringence_at_589_nm": 2.3, "abbe_number": null, "onset_of_direct_absorption_at_1_per_μm_eV": 2.32, "onset_above_band_gap_eV": 0.01, "onset_of_direct_absorption_at_10_per_μm_eV": 2.32, "direct_absorption_at_589_nm_per_μm": 0, "efficiency_of_an_ideal_solar_cell_0.5_μm_thick_by_direct_absorption_percent": 15.8}, "structure": {"cell": {"a": 8.987, "b": 6.778, "c": 7.527, "beta": 113.84}, "sites": [["Yb", "4e", 0, 0.4501, 0.25], ["Mn", "4a", 0, 0, 0], ["F", "4e", 0, 0.1198, 0.25], ["F", "8f", 0.0134, 0.3171, 0.964], ["F", "8f", 0.2434, 0.0342, 0.6282]], "relaxed_in": "r²SCAN+U (U = 1.7 eV on Mn)", "starting_structure": "a guess, made by putting other elements into another crystal's structure, and relaxing or resizing it with learned potentials"}, "ground_state": {"method": "r²SCAN+U", "program": "dft", "energy_above_hull_meV_per_atom": 41, "magnetic_order": "ferrimagnetic", "kind_of_order_is_decided_in_this_method": false}, "notes_on_the_results": {"notes": ["The shift to HSE06's gap, of 2.13 eV, is probably set by d or f levels. It would then be false for the other transitions, and this spectrum far from the real one.", "Every transition is moved up by 2.13 eV, which makes the least direct gap 2.32 eV, as in HSE06. That is also its band gap.", "The transition across r²SCAN+U's least direct gap, at a point near k = (0.39, 0.02, 0), is weak: its Kane energy 2|p|²/m is 0.09 eV, as a mean over polarisations. No transition at that point up to 3.0 eV higher has a mean Kane energy of 1 eV. But absorption is strong just above that gap, so the transition across the least direct gap doesn't describe the edge.", "The polarisations' onsets lie close together: their spread, from where one reaches 1 per μm to where all do, is 0.02 eV.", "Up to 9 eV, the mean ε₂, smoothed by 0.1 eV, has a peak of 11 at 2.5 eV.", "The mean index doesn't rise from 656 nm to 486, where it is 2.31 and 2.13, so it has no Abbe number.", "Sunlight (AM1.5G) offers 8.7 mA/cm² above the band gap of 2.32 eV, of which a film 500 nm thick on a mirror, with no reflection at its front, absorbs 8.5. With only the radiative loss of a perfect absorber with that gap, a film's efficiency would be 15.8%. That is as uncertain as the absorption near the edge.", "The shift exceeds the gap that it corrects, so the strength of the absorption near the edge is uncertain. Where that absorption is strong, the index is uncertain too, even at long wavelengths. In a magnet one shift for all transitions is crude, and those within an ion's own shell, which colour many such crystals, are missing. r²SCAN+U misplaces the f levels of Yb, so the transitions from or to them are unreliable.", "The remaining notes are on the crystal's structure and ground state.", "Learned potentials relaxed some other structures of this formula and put them higher, and DFT didn't calculate them, so one may still be lower.", "The magnetic order is undecided, since the lowest states are too close to rank with confidence.", "The gap depends on the order: in r²SCAN+U and on the same k-points, another state, with opposed spins and no net moment, has a gap that is 0.06 eV wider."]}, "run_times": {"this_property": ["HSE06 single point with band energies (14 atoms, 45 k-points, bands at 10 k-points, spin-polarised): 22 min on 16 vCPUs (Intel Xeon).", "r²SCAN+U single point with independent-particle optics, 2 runs (14 atoms, 192 k-points, spin-polarised): 85 s (1 k-point for the optics, 37 empty bands) and 12 min (65 empty bands, k·p interpolation between the k-points) on 16 vCPUs.", "Together these used 9.6 vCPU-hours."]}}